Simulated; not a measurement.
{"formula": "Ba4Pt2Bi5", "space_group": "P2/m", "property": "optical response and colour of a metal", "method": {"name": "r²SCAN+rVV10", "program": "dft", "known_error": "In our tests on 21 metals, its reflectance near 633 nm missed the measured one by 4 percentage points in the median, but by 19 to 28 in copper, TiN and AuAl₂, and in an earlier test by 38 in VN."}, "notes": ["The spectrum is that of independent particles, without local fields or spin–orbit coupling. The free electrons' damping isn't calculated, but taken as 0.1 eV. The transitions between bands are smeared by 0.1 eV, and their lifetimes, which would smooth peaks and dips, are left out.", "A reflectance is a flat surface's at normal incidence, and the colour is that of its mirror reflection in daylight. They and ε are means over polarisations. The film is free-standing and has that mean ε, and the sunlight is AM1.5G. The sphere is far smaller than the wavelength, and a value for a range is a mean over photon energy.", "The lowest plasmon is taken as the first energy at which ε₁ rises through zero with an ε₂ under 2, or under 5 if that zero is sharp. The strongest peak of energy loss can lie far higher. Over 8 eV ε₁ often grazes zero, so the plasmon can be many eV wide, and another zero could have counted. Its energy hasn't been tested against measurement."], "structure": {"cell": {"a": 8.013, "b": 4.965, "c": 9.451, "beta": 90.48}, "sites": [["Ba", "2m", 0.2632, 0, 0.4013], ["Ba", "2m", 0.279, 0, 0.8655], ["Pt", "2n", 0.4157, 0.5, 0.6187], ["Bi", "1b", 0, 0.5, 0], ["Bi", "2n", 0.0786, 0.5, 0.6559], ["Bi", "2n", 0.3891, 0.5, 0.137]], "relaxed_in": "r²SCAN+rVV10", "starting_structure": "a calculated one from the Alexandria database"}, "values": {"unscreened_plasma_energy_of_free_electrons_eV": 2.7, "least_unscreened_plasma_energy_over_polarisations_eV": 2.02, "polarisation_of_plasmon_and_onset": "in the direction in which the crystal conducts best", "lowest_plasmon_eV": 10.29, "interband_onset_eV": null, "reflectance_percent": {"450 nm": 43, "550 nm": 45, "633 nm": 47, "650 nm": 47}, "permittivity_at_633_nm": {"ε1": 1.1, "ε2": 12}, "interband_ε2": {"0.5 eV": 38, "0.75 eV": 34, "1 eV": 22, "1.25 eV": 18, "1.5 eV": 18, "2 eV": 11, "3 eV": 9.8, "5 eV": 6.3}, "colour_CIELAB": {"L*": 73, "a*": 0, "b*": 2, "C*": 2}, "sunlight_absorbed_by_an_opaque_piece_percent": 52, "daylight_through_a_10_nm_film_percent": 38, "width_of_hyperbolic_range_eV": 0.0, "absorption_of_a_small_sphere_in_water_um2_per_um3": {"400 to 700 nm": 16, "700 to 1350 nm": 5.3}, "mean_interband_ε2_from_800_to_2500_nm": 25}, "ground_state": {"method": "r²SCAN+rVV10", "program": "dft", "energy_above_hull_meV_per_atom": 44, "magnetic_order": "none"}, "notes_on_the_results": {"notes": ["The free electrons' plasma energy is 2.70 eV (3.6 at 41° from c, 2.1 at 40° from a and 2.0 along b). The plasmon is given for light polarised in the direction in which the crystal conducts best. With the transitions between bands, the lowest plasmon lies at 10.29 eV, where that polarisation's ε₁ rises through zero and ε₂, with the free electrons' part, is 1.0.", "For light polarised in the direction in which the crystal conducts best, the ε₂ of the transitions between bands is already over 1 at 0.3 eV, the lowest energy that is looked at, so no onset is given. A clear window, in which it stays under 1 just above the plasmon, is looked for only where the plasmon lies under 5 eV.", "At 633 nm, by axis, ε is −8.8 + 15i along c, 2.4 + 17i along a and 9.7 + 4.0i along b. Depending on the polarisation, the reflectance runs from 29 to 63%, a contrast of 35 points by the unrounded values.", "The absorption of a small sphere of it in water has no strong, clear peak between 0.5 and 5 eV, but rises to 67 μm² per μm³ by 5 eV. The sphere's plasmon needs ε₁ near −3.5 and a small ε₂.", "From 0.3 eV, the lowest energy that is looked at, to 6.04 eV, ε₁ is negative for one polarisation and positive for another. But to count as hyperbolic it has to be larger in size than ε₂ in both, and no such range is 0.05 eV wide. Within that stretch it comes nearest at 1.92 eV, where ε is −9.5 + 16i along c and 9.5 + 3.8i along b."]}, "run_times": {"this_property": ["r²SCAN+rVV10 single point with independent-particle optics (11 atoms, 168 k-points, 84-point k-mesh for the optics, 207 bands, k·p interpolation between the k-points): 59 s on 16 vCPUs (AMD EPYC)."]}}